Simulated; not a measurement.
{"formula": "Bi2SnTe4", "space_group": "R-3m", "property": "Bader charges", "method": {"name": "r²SCAN+rVV10, with Bader's analysis of the density", "program": "our DFT code", "known_error": "In our tests on over 100 crystals, our DFT code's and VASP's mean charges of an element differed by 0.01 e in the median, and by about 0.3 e at most, in perchlorates, where our DFT code's match a calculation with all the electrons."}, "notes": ["Sites are numbered by element in the order of the structure's list, and are given only where an element's atoms differ by 0.05 e or more.", "A Bader charge is not an oxidation state: in a salt it's usually smaller, and in an alloy it also counts how the atoms share the space.", "Our own script averages the atoms' charges, and gives any maximum of the density on a bond between two like atoms of a non-metal or metalloid to those atoms.", "The values leave out spin–orbit coupling.", "The remaining notes are on the crystal's structure and ground state.", "Without spin–orbit coupling, the gap in r²SCAN+rVV10 of a compound of Pb, Bi or Po can be far wider than the real one, as it is in PbTe and Bi₂Te₃.", "With spin–orbit coupling a gap in r²SCAN+rVV10 is usually too narrow, so it needn't be nearer the real one than the gap without."], "caution": "The crystal's structure or ground state is in some doubt; see the notes after the results.", "values": {"mean_charges_e": {"Bi": 0.76, "Sn": 0.72, "Te": -0.56}, "charges_of_unlike_sites_e": {"Te1": -0.43, "Te2": -0.68}, "mean_basin_volumes_Å3": {"Bi": 27.6, "Sn": 25.3, "Te": 39.5}}, "structure": {"cell": {"a": 4.416, "c": 42.382}, "sites": [["Bi", "6c", 0, 0, 0.4253], ["Sn", "3a", 0, 0, 0], ["Te", "6c", 0, 0, 0.132], ["Te", "6c", 0, 0, 0.2897]], "relaxed_in": "r²SCAN+rVV10", "starting_structure": "a calculated one from the Materials Project"}, "ground_state": {"method": "r²SCAN+rVV10", "program": "our DFT code", "energy_above_hull_meV_per_atom": 0, "magnetic_order": "none"}, "notes_on_the_results": {"notes": ["The remaining notes are on the crystal's structure and ground state.", "Learned potentials relaxed some other structures of this formula and put them higher, and DFT didn't calculate them, so one may still be lower."]}, "run_times": {"this_property": ["Our DFT code, r²SCAN+rVV10 single point with Bader charges (7 atoms, 196 k-points): 20 s on 4 vCPUs (AMD EPYC)."]}}